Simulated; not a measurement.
{"formula": "CaPdAgGe2", "space_group": "I-4m2", "property": "surface energy and work function", "of": {"face": "(0 0 1)", "terminations": ["half a plane of Ge, with Ca at 1.22 Å beneath it as cut", "half a plane of Ge, with PdAg at 1.38 Å beneath it as cut"]}, "method": {"name": "r²SCAN on a slab", "program": "dft", "known_error": "In our r²SCAN tests, work functions were 0.2 eV too low on average and up to 0.7 (37 faces of 16 crystals), and five elements' mean surface energies within 21% of measurement; compounds' are untested."}, "notes": ["The surface stress is rough: in our test on one face of a metal, it went from 0.8 to 1.9 N/m with the mesh and the thickness.", "The cut leaves half of one plane on each side, and a face that ends in a whole plane can have very different values.", "The cut breaks 10.7 Ca–Ag (3.38 Å), 10.7 Ca–Ge (3.30 Å), 10.7 Ca–Pd (3.38 Å), 5.3 Ag–Ge (2.57 Å), 5.3 Pd–Ge (2.57 Å) and 2.7 Ge–Ge (2.44 Å) bonds per nm², for the two new faces together.", "The slab's two sides differ, so its energy and stress are their means, and any pair of numbers is in the order of the terminations.", "The slab is bare and stoichiometric. A learned potential (PET-OMat) chose its cut and starting positions, from which r²SCAN relaxed it, with its middle held. A reconstruction may have been missed, and no other thickness was tried."], "structure": {"cell": {"a": 4.33, "c": 10.39}, "sites": [["Ca", "2a", 0, 0, 0], ["Pd", "2c", 0, 0.5, 0.25], ["Ag", "2d", 0, 0.5, 0.75], ["Ge", "4e", 0, 0, 0.3826]], "relaxed_in": "r²SCAN", "starting_structure": "a calculated one from the Alexandria database", "slab": {"atoms": 30, "thickness_A": 15.6, "surface_cell": {"a": 6.12, "b": 6.12, "gamma": 90.0}}}, "values": {"mean_surface_energy_J_per_m2": 1.06, "work_function_eV": [4.07, 4.42], "mean_tensile_surface_stress_averaged_over_directions_N_per_m": 0.6, "outer_atoms_move_out_from_slab_middle_A": [{"Ge": -0.18}, {"Ge": -0.36}]}, "ground_state": {"method": "r²SCAN", "program": "dft", "energy_above_hull_meV_per_atom": 44, "magnetic_order": "none"}, "notes_on_the_results": {"notes": ["Another cut of this face gives 1.04 J/m², as the mean of its two sides."]}, "run_times": {"this_property": ["The learned potential PET-OMat, first guess at the structure, which DFT may not use (5 atoms): 9 s on 4 vCPUs (AMD EPYC).", "The learned potential PET-OMat, screening and relaxations of candidate slabs, 4 runs (at most 112 atoms): from 36 s (1 face) to 2.3 min (12 faces) on 16 vCPUs, summing to 4.4 min.", "r²SCAN relaxation in a fixed cell, 5 runs (cell with vacuum): from 76 s (20 atoms, 81 k-points, 5 steps) to 3.0 min (40 atoms, 30 k-points, 5 steps) on 16 vCPUs (Intel Xeon), summing to 9.6 min.", "r²SCAN single point, 8 runs: from 23 s (10 atoms, 1,053 k-points) to 3.5 min (40 atoms, 63 k-points, cell with vacuum) on 16 vCPUs, summing to 12 min.", "r²SCAN single point, 2 runs (5 atoms): 2.5 min (2,873 k-points) and 3.1 min (2,025 k-points) on 4 vCPUs (Intel Xeon).", "Together these used 7.4 vCPU-hours.", "These runs were for 5 cuts of its faces together."]}}